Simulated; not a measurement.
{"formula": "CaGa2Br8", "space_group": "C2/m", "property": "spin–orbit splittings at the band edges", "method": {"name": "r²SCAN with spin–orbit coupling", "program": "dft", "known_error": "In our tests on 11 semiconductors with no atom heavier than tellurium, r²SCAN's split-off energies were typically 5% under the measured ones (in Carrier and Wei, arXiv:cond-mat/0403409), while its gaps are usually too narrow, and its spin splittings have had only one test against measurement (Sakano et al., arXiv:1205.3005)."}, "notes": ["The bands, and so the gap, were made self-consistent with spin–orbit coupling, with no atom moved.", "The crystal has an inversion, which with time reversal keeps every level twofold, so no band's spins are split.", "The remaining notes are on the crystal's structure and ground state.", "The gap of a halide in r²SCAN+rVV10 is typically 25 to 35% too narrow, by our tests."], "caution": "The crystal's structure or ground state is in some doubt; see the notes after the results.", "values": {"r²SCAN_gap_without_the_coupling_eV": 3.55, "r²SCAN_gap_with_the_coupling_eV": 3.44, "valence_top_at": "Γ", "conduction_bottom_at": "Γ", "valence_spin_splitting_meV": 0, "valence_spin_splitting_coefficient_α_eV_Å": 0, "conduction_spin_splitting_meV": 0, "conduction_spin_splitting_coefficient_α_eV_Å": 0}, "structure": {"cell": {"a": 13.713, "b": 8.114, "c": 6.52, "beta": 95.29}, "sites": [["Ca", "2a", 0, 0, 0], ["Ga", "4i", 0.1838, 0, 0.6309], ["Br", "4i", 0.1805, 0, 0.269], ["Br", "4i", 0.3445, 0, 0.762], ["Br", "8j", 0.0949, 0.2288, 0.7417]], "relaxed_in": "r²SCAN+rVV10", "starting_structure": "a calculated one from the Open Quantum Materials Database"}, "ground_state": {"method": "r²SCAN+rVV10", "program": "dft", "energy_above_hull_meV_per_atom": 6, "magnetic_order": "none"}, "notes_on_the_results": {"notes": ["Without the coupling, neither edge is a threefold level that lies clear of the other bands, so no split-off energy is given.", "The remaining notes are on the crystal's structure and ground state.", "The crystal's relaxation moved far from the starting structure.", "The crystal lies 6 meV per atom above another structure of this formula, one built by analogy with a form of CuGa₂Cl₈, in space group P2_1/c."]}, "run_times": {"this_property": ["r²SCAN single point, 2 runs (11 atoms): 10 s (30 k-points) and 22 s (120 k-points) on 4 vCPUs (Intel Xeon).", "r²SCAN single point with band energies (11 atoms, 30 k-points, bands at 67 k-points): 7 s on 16 vCPUs (Intel Xeon).", "r²SCAN single point with band energies, 2 runs (11 atoms, 30 k-points): 18 s (bands at 5 k-points) and 21 s (bands at 15 k-points) on 4 vCPUs (Intel Xeon).", "r²SCAN+SOC single point with band energies (11 atoms, 30 k-points, with a search for the band edges over many further k-points): 21 s on 16 vCPUs (Intel Xeon).", "Together these used 12 vCPU-minutes."]}}